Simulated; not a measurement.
{"material": "amorphous Y₀.₉Hf₀.₁O₁.₅₅ on InAs", "family": "amorphous insulators on silicon, germanium and other cubic channels", "design": {"channel": "InAs", "host": "Y", "guest": "Hf", "share": 0.1, "nitrogen": 0}, "what": "one cell of amorphous Y₀.₉Hf₀.₁O₁.₅₅", "formula": "Hf4Y36O62", "method": "Quenched from the melt with the learned potential PET-MAD, which also gave the vibrations, and relaxed with its cell in r²SCAN (our DFT code). The gap with vibrations is from one snapshot, so its difference from the gap at rest is noisy. A gap is at Γ. It passes over one filled level for every 20 anions, and up to as many empty ones that are spread over fewer than ten atoms. The optical permittivity is from r²SCAN in VASP.", "check_against_measurements": {"summary": "This method failed its check, against internal photoemission from one group on 12 channels and photoemission from seven groups on silicon. Between channels, a change in the insulator's conduction edge over the channel's valence edge was 0.68 eV off (root mean square), where 0.5 was allowed and predicting no change gives 0.70. A change of insulator was 0.69 eV off for electrons, against 0.64, and 0.87 for holes, against 0.92. Without silica, both were about twice as far off as predicting no change. Against internal photoemission, the conduction edges of insulators other than silica lay 0.5 eV too low on silicon, on average, and 0.5 eV too high on germanium. Barriers for holes were 0.7 eV too high on average, and Al₂O₃'s and HfO₂'s on silicon 0.9 to 2.3 eV too high. Nine of the alloy channels weren't compared, SiGe among them. The channel's gap, which the barrier for electrons subtracts, is unchecked, as are the density, the permittivity and the bonds.", "properties": {}}, "caveats": ["By our own rule, a cell is partly crystallised if its cations' strongest Bragg peak is over half a perfect crystal's. Glassy ones have 0.15 to 0.4 of it, and some lie between.", "The hybrid's gaps of these glasses can miss those of real films by about 2 eV either way. Silica's is 9.9 eV against a measured 8.9 (Afanas'ev and Stesmans, 2000)."], "quench_ps": 14.1, "partly_crystallised": true, "density_g_cm3": 5.394, "optical_permittivity_zz": 3.831, "gap_ev": {"r2scan": 4.049, "hse06": 5.059, "dielectric_dependent_pbe0": 5.892, "dielectric_dependent_pbe0_with_vibrations": 5.775}, "cations": {"Hf": {"anions_around": 5.75, "median_bond_angstrom": 2.095}, "Y": {"anions_around": 6.306, "median_bond_angstrom": 2.287}}, "largest_force_left_ev_angstrom": 0.048, "structure_from_learned_potential": {"lattice_angstrom": [[11.478, 0.0, 0.0], [0.0, 11.478, 0.0], [0.0, 0.0, 11.478]], "sites_fractional": [["Hf", 0.8919, 0.2129, 0.1968], ["Y", 0.1991, 0.6088, 0.8291], ["O", 0.5362, 0.0898, 0.8561], ["Y", 0.988, 0.4354, 0.6133], ["Y", 0.138, 0.1574, 0.669], ["O", 0.3596, 0.3031, 0.0062], ["O", 0.2119, 0.0867, 0.0797], ["Y", 0.4296, 0.2816, 0.1883], ["O", 0.6413, 0.7478, 0.6662], ["O", 0.1574, 0.9443, 0.6874], ["Hf", 0.364, 0.0925, 0.4499], ["O", 0.8837, 0.7546, 0.9063], ["O", 0.475, 0.9592, 0.6714], ["Y", 0.0816, 0.1634, 0.9653], ["Y", 0.1676, 0.9009, 0.0351], ["Y", 0.7156, 0.648, 0.8786], ["Y", 0.8597, 0.9548, 0.0399], ["Y", 0.6337, 0.927, 0.7931], ["O", 0.2401, 0.1145, 0.8331], ["O", 0.8927, 0.6857, 0.3964], ["Y", 0.3663, 0.3783, 0.6302], ["O", 0.5775, 0.5891, 0.0195], ["O", 0.1644, 0.3358, 0.6053], ["O", 0.171, 0.7471, 0.4234], ["O", 0.624, 0.8056, 0.9325], ["Y", 0.5501, 0.8819, 0.5083], ["O", 0.3591, 0.6287, 0.2371], ["O", 0.7124, 0.0204, 0.6405], ["Hf", 0.4875, 0.6442, 0.6657], ["O", 0.0014, 0.812, 0.0976], ["Y", 0.8316, 0.1517, 0.7331], ["Y", 0.2054, 0.5925, 0.523], ["O", 0.7757, 0.0369, 0.8797], ["Y", 0.7107, 0.3067, 0.4126], ["Y", 0.6314, 0.0326, 0.2457], ["O", 0.5372, 0.4902, 0.5682], ["O", 0.0641, 0.5386, 0.9551], ["O", 0.3542, 0.9066, 0.9719], ["O", 0.9509, 0.2883, 0.0446], ["Y", 0.8205, 0.7069, 0.569], ["Y", 0.6571, 0.1876, 0.974], ["O", 0.3716, 0.191, 0.5911], ["O", 0.0371, 0.2417, 0.2965], ["O", 0.3323, 0.925, 0.4665], ["Y", 0.921, 0.5112, 0.3259], ["O", 0.2692, 0.3848, 0.2321], ["O", 0.331, 0.573, 0.9688], ["O", 0.3241, 0.5557, 0.6866], ["O", 0.8314, 0.4419, 0.4931], ["O", 0.9624, 0.0941, 0.6092], ["Y", 0.0074, 0.8569, 0.7854], ["O", 0.5731, 0.5505, 0.7915], ["Y", 0.6886, 0.4911, 0.1408], ["Y", 0.8476, 0.0018, 0.486], ["O", 0.5894, 0.3493, 0.0563], ["O", 0.002, 0.9493, 0.3705], ["Y", 0.456, 0.7344, 0.9808], ["O", 0.1785, 0.1056, 0.4733], ["O", 0.811, 0.3685, 0.248], ["Y", 0.0333, 0.7772, 0.2851], ["O", 0.3185, 0.4503, 0.4604], ["O", 0.5401, 0.0721, 0.4399], ["O", 0.6356, 0.5837, 0.299], ["O", 0.8353, 0.5236, 0.731], ["O", 0.7606, 0.1229, 0.1135], ["O", 0.0812, 0.5916, 0.6693], ["O", 0.5479, 0.3539, 0.3228], ["Y", 0.1335, 0.0733, 0.263], ["Y", 0.3185, 0.9156, 0.7775], ["Y", 0.6747, 0.416, 0.6918], ["Y", 0.5443, 0.1479, 0.6659], ["O", 0.3162, 0.1665, 0.3037], ["O", 0.023, 0.992, 0.9167], ["O", 0.0713, 0.4782, 0.4397], ["O", 0.755, 0.2996, 0.8405], ["O", 0.163, 0.7863, 0.8709], ["O", 0.7848, 0.1385, 0.3483], ["O", 0.9875, 0.0708, 0.136], ["O", 0.2012, 0.882, 0.2249], ["O", 0.5335, 0.86, 0.3062], ["Y", 0.2311, 0.5299, 0.1333], ["Y", 0.3751, 0.1129, 0.9734], ["Hf", 0.9507, 0.6479, 0.0449], ["Y", 0.9137, 0.4009, 0.8964], ["O", 0.6994, 0.2507, 0.6003], ["O", 0.7315, 0.8446, 0.458], ["O", 0.0042, 0.2624, 0.7881], ["O", 0.8353, 0.6352, 0.179], ["O", 0.514, 0.1174, 0.1187], ["O", 0.7508, 0.8992, 0.1828], ["Y", 0.1292, 0.9166, 0.5094], ["Y", 0.7175, 0.7513, 0.2883], ["O", 0.5034, 0.3241, 0.7584], ["O", 0.8177, 0.5312, 0.9896], ["Y", 0.1844, 0.3232, 0.3932], ["Y", 0.4762, 0.5284, 0.3791], ["Y", 0.3468, 0.7966, 0.3214], ["Y", 0.4754, 0.4363, 0.929], ["O", 0.4075, 0.7446, 0.7911], ["O", 0.9399, 0.8411, 0.6058], ["O", 0.0611, 0.5987, 0.1942], ["O", 0.4388, 0.7028, 0.4993]]}, "structure_after_r2scan": {"lattice_angstrom": [[11.266, -0.044, 0.087], [-0.044, 11.7, 0.253], [0.087, 0.253, 11.466]], "sites_fractional": [["Hf", 0.8987, 0.2228, 0.1946], ["Y", 0.1993, 0.6148, 0.824], ["O", 0.5465, 0.0939, 0.8591], ["Y", 0.9927, 0.4246, 0.6118], ["Y", 0.1393, 0.1465, 0.6644], ["O", 0.3545, 0.2935, 0.0082], ["O", 0.2188, 0.0765, 0.0817], ["Y", 0.4361, 0.2866, 0.182], ["O", 0.6329, 0.7398, 0.6599], ["O", 0.1612, 0.9455, 0.6867], ["Hf", 0.3637, 0.0912, 0.4476], ["O", 0.8785, 0.7558, 0.9066], ["O", 0.4799, 0.9576, 0.6805], ["Y", 0.0942, 0.1631, 0.9662], ["Y", 0.1822, 0.8896, 0.0489], ["Y", 0.7079, 0.6442, 0.8738], ["Y", 0.869, 0.9663, 0.0521], ["Y", 0.6372, 0.9335, 0.8095], ["O", 0.2413, 0.1276, 0.8313], ["O", 0.882, 0.6793, 0.4009], ["Y", 0.3549, 0.3631, 0.6398], ["O", 0.5678, 0.5782, 0.0093], ["O", 0.1618, 0.3203, 0.5888], ["O", 0.1732, 0.7409, 0.4216], ["O", 0.6112, 0.793, 0.927], ["Y", 0.5468, 0.88, 0.5161], ["O", 0.3116, 0.7115, 0.1434], ["O", 0.7166, 0.0192, 0.6503], ["Hf", 0.4833, 0.632, 0.6612], ["O", 0.9993, 0.8134, 0.1032], ["Y", 0.8329, 0.1559, 0.7381], ["Y", 0.2134, 0.5889, 0.5247], ["O", 0.7817, 0.0395, 0.8901], ["Y", 0.7195, 0.2946, 0.4153], ["Y", 0.6361, 0.0345, 0.2528], ["O", 0.5468, 0.4885, 0.5627], ["O", 0.0637, 0.5496, 0.9635], ["O", 0.362, 0.9096, 0.9622], ["O", 0.9614, 0.2914, 0.038], ["Y", 0.8214, 0.7059, 0.5778], ["Y", 0.6609, 0.1926, 0.9788], ["O", 0.3704, 0.1829, 0.5872], ["O", 0.0477, 0.2518, 0.2898], ["O", 0.3406, 0.922, 0.4649], ["Y", 0.9204, 0.512, 0.328], ["O", 0.3109, 0.4301, 0.2401], ["O", 0.3258, 0.5567, 0.9576], ["O", 0.325, 0.5355, 0.6931], ["O", 0.8347, 0.4261, 0.4939], ["O", 0.9623, 0.082, 0.6247], ["Y", 0.0051, 0.87, 0.7937], ["O", 0.5728, 0.5402, 0.7852], ["Y", 0.6777, 0.4943, 0.1432], ["Y", 0.8493, 0.9974, 0.4961], ["O", 0.5886, 0.3493, 0.0549], ["O", 1.0, 0.9441, 0.3784], ["Y", 0.4403, 0.7199, 0.9861], ["O", 0.1781, 0.091, 0.4715], ["O", 0.8151, 0.372, 0.2466], ["Y", 0.0295, 0.7788, 0.2917], ["O", 0.3217, 0.4452, 0.4713], ["O", 0.5445, 0.0737, 0.4416], ["O", 0.5872, 0.6105, 0.2665], ["O", 0.8317, 0.5313, 0.7238], ["O", 0.7651, 0.1296, 0.1197], ["O", 0.0863, 0.5755, 0.6697], ["O", 0.5658, 0.3577, 0.315], ["Y", 0.1346, 0.0751, 0.2675], ["Y", 0.3192, 0.9045, 0.7787], ["Y", 0.6788, 0.4128, 0.6877], ["Y", 0.5448, 0.1435, 0.6665], ["O", 0.3157, 0.1846, 0.3075], ["O", 0.0322, 0.9957, 0.9248], ["O", 0.0777, 0.4816, 0.4362], ["O", 0.7585, 0.3046, 0.8431], ["O", 0.1602, 0.7879, 0.8756], ["O", 0.7954, 0.137, 0.3522], ["O", 0.9913, 0.0803, 0.1424], ["O", 0.1973, 0.8962, 0.2429], ["O", 0.5332, 0.8658, 0.3136], ["Y", 0.2208, 0.5451, 0.1203], ["Y", 0.3804, 0.1086, 0.9725], ["Hf", 0.9416, 0.6528, 0.048], ["Y", 0.9165, 0.4091, 0.8947], ["O", 0.7029, 0.246, 0.6057], ["O", 0.7313, 0.8473, 0.4607], ["O", 0.9999, 0.2765, 0.7729], ["O", 0.8204, 0.6336, 0.1828], ["O", 0.516, 0.1196, 0.1227], ["O", 0.751, 0.9011, 0.1887], ["Y", 0.134, 0.9055, 0.5108], ["Y", 0.7078, 0.7527, 0.292], ["O", 0.5016, 0.3164, 0.7565], ["O", 0.815, 0.5318, 0.9911], ["Y", 0.1923, 0.3333, 0.3866], ["Y", 0.4809, 0.5074, 0.3845], ["Y", 0.349, 0.7972, 0.3161], ["Y", 0.47, 0.4306, 0.9221], ["O", 0.3871, 0.729, 0.7796], ["O", 0.9453, 0.836, 0.6122], ["O", 0.052, 0.6025, 0.1983], ["O", 0.4222, 0.6872, 0.4945]]}, "run_times": ["r²SCAN and HSE06 on the channel's crystal in our DFT code (8 atoms): 52 s on 16 vCPUs (AMD EPYC).", "melt, quench and vibrations of the glass with PET-MAD, 6 runs (102 atoms): 1,525 to 1,653 s each on 4 vCPUs (AMD EPYC).", "r²SCAN relaxation of the glass in our DFT code, 6 runs (102 atoms): 103 to 610 s each on 16 vCPUs (AMD EPYC, Intel Xeon).", "levels of the glass in our DFT code, once with HSE06 and twice with dielectric-dependent PBE0, 6 runs (102 atoms): 237 to 523 s each on 16 vCPUs (AMD EPYC).", "melt and quench of the insulator on the channel with PET-MAD, 10 runs (248 atoms): 1,187 to 2,760 s each on 16 vCPUs (AMD EPYC).", "r²SCAN relaxation of the stack in our DFT code, 10 runs (248 atoms): 306 to 734 s each on 16 vCPUs (AMD EPYC, Intel Xeon)."]}